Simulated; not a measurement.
{"formula": "C8H12CdN6O4S2", "space_group": "P2_1/c", "property": "band gap", "method": {"name": "HSE06, without phonons or spin–orbit coupling, but for the values that name the coupling", "program": "dft", "known_error": "In our tests on crystals other than halides to which it gave 4 to 6 eV, HSE06 missed 14 measured band gaps by 0.4 eV on average, nearly always too narrow, and 28 edges of absorption by as much, either way."}, "notes": ["Coordinates of k are in the reciprocal axes of the conventional cell."], "structure": {"cell": {"a": 8.294, "b": 6.966, "c": 13.965, "beta": 109.06}, "sites": [["Cd", "2a", 0, 0, 0], ["C", "4e", 0.3649, 0.21, 0.9895], ["C", "4e", 0.374, 0.6663, 0.9002], ["C", "4e", 0.3889, 0.7369, 0.5721], ["C", "4e", 0.465, 0.7424, 0.9951], ["O", "4e", 0.0621, 0.0945, 0.1709], ["O", "4e", 0.1708, 0.0531, 0.7433], ["N", "4e", 0.223, 0.1724, 0.9763], ["N", "4e", 0.3077, 0.6047, 0.8197], ["N", "4e", 0.4773, 0.6617, 0.6608], ["H", "4e", 0.0889, 0.2309, 0.1897], ["H", "4e", 0.0997, -0.0079, 0.7786], ["H", "4e", 0.155, 0.022, 0.2192], ["H", "4e", 0.1727, 0.537, 0.1898], ["H", "4e", 0.4195, 0.6491, 0.7143], ["H", "4e", 0.3971, 0.1219, 0.8199], ["S", "4e", 0.1823, 0.6844, 0.0488]], "relaxed_in": "r²SCAN+rVV10", "starting_structure": "a measured one from the Crystallography Open Database"}, "values": {"band_gap_eV": 4.02, "gap_type": "direct", "valence_top_at": "zone-boundary point k = (0.5, 0, 0)", "conduction_bottom_at": "zone-boundary point k = (0.5, 0, 0)", "least_direct_gap_eV": 4.02, "band_gap_with_spin_orbit_eV": 4.02}, "ground_state": {"method": "r²SCAN+rVV10", "program": "dft", "energy_above_hull_meV_per_atom": 216, "band_gap_eV": 3.25, "magnetic_order": "none"}, "notes_on_the_results": {"notes": ["Spin–orbit coupling doesn't change the gap in r²SCAN on this structure, and so is taken not to change HSE06's."]}, "run_times": {"this_property": ["HSE06 single point with band energies (66 atoms, 8 k-points, bands at 4 k-points): 28 s on 32 vCPUs (AMD EPYC).", "r²SCAN single point, 2 runs (66 atoms): 8 s (12 k-points) and 18 s (60 k-points) on 16 vCPUs (AMD EPYC).", "r²SCAN single point with band energies, 2 runs (66 atoms, 12 k-points): 11 s (bands at 5 k-points) and 36 s (bands at 60 k-points) on 16 vCPUs (AMD EPYC).", "r²SCAN+SOC single point with band energies (66 atoms, 12 k-points, with a search for the band edges over many further k-points): 29 s on 16 vCPUs (AMD EPYC).", "Together these used 42 vCPU-minutes.", "Of these, the runs added for a study of the band edges with spin–orbit coupling (methods run: r²SCAN, r²SCAN+SOC) used 27 vCPU-minutes.", "A calculation may also rest on runs that weren't added for it."]}}